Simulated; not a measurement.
{"formula": "Li3CeSc2Te6", "space_group": "C2/m", "property": "Bader charges", "method": {"name": "r²SCAN+rVV10, with Bader's analysis of the density", "program": "our DFT code", "known_error": "In our tests on over 100 crystals, our DFT code's and VASP's mean charges of an element differed by 0.01 e in the median, and by about 0.3 e at most, in perchlorates, where our DFT code's match a calculation with all the electrons."}, "notes": ["A Bader charge is not an oxidation state: in a salt it's usually smaller, and in an alloy it also counts how the atoms share the space.", "Our own script averages the atoms' charges, and gives any maximum of the density on a bond between two like atoms of a non-metal or metalloid to those atoms.", "The values leave out spin–orbit coupling.", "The remaining notes are on the crystal's structure and ground state.", "r²SCAN leaves the 4f electron of trivalent Ce at the Fermi level, which can make an insulator a metal. A partly filled 4f shell has several states in r²SCAN, and a calculation can end in one that is up to 0.1 eV per atom above the lowest.", "Beside the open 4f shell of trivalent Ce, Eu or Yb, the gap in r²SCAN+rVV10 usually opens at the 4f levels, and was 4 to 8 times too narrow in our tests on five oxides.", "r²SCAN+rVV10 can choose the wrong magnetic order, or give one to a crystal that really has none."], "caution": "The crystal's structure or ground state is in some doubt; see the notes after the results.", "values": {"mean_charges_e": {"Li": 0.9, "Ce": 1.67, "Sc": 1.71, "Te": -1.3}, "mean_basin_volumes_Å3": {"Li": 4.2, "Ce": 21.9, "Sc": 12.0, "Te": 45.1}}, "structure": {"cell": {"a": 7.391, "b": 12.81, "c": 7.379, "beta": 109.61}, "sites": [["Li", "2a", 0, 0, 0], ["Li", "4g", 0, 0.3377, 0], ["Ce", "2d", 0, 0.5, 0.5], ["Sc", "4h", 0, 0.1674, 0.5], ["Te", "4i", 0.2293, 0, 0.7506], ["Te", "8j", 0.2392, 0.1772, 0.2507]], "relaxed_in": "r²SCAN+rVV10", "starting_structure": "a calculated one from the Alexandria database"}, "ground_state": {"method": "r²SCAN+rVV10", "program": "our DFT code", "energy_above_hull_meV_per_atom": 28, "magnetic_order": "antiferromagnetic", "kind_of_order_is_decided_in_this_method": false}, "notes_on_the_results": {"notes": ["The remaining notes are on the crystal's structure and ground state.", "The magnetic order is undecided, since the lowest states are too close to rank with confidence."]}, "run_times": {"this_property": ["Our DFT code, r²SCAN+rVV10 single point with Bader charges (24 atoms, 60 k-points, spin-polarised): 2.0 min on 16 vCPUs (Intel Xeon)."]}}